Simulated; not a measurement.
{"formula": "K3MoF6", "space_group": "Fm-3m", "property": "phonon spectrum", "method": {"name": "harmonic phonons by finite displacements in r²SCAN+U", "program": "Our DFT code for the forces and phonopy 4.13 for the interpolation, with our own scripts for the force constants and sums", "known_error": "In our tests of r²SCAN, 11 of 136 crystals with a measured structure had an imaginary mode, and in 7 crystals whose lowest mode was at 20i to 73i cm⁻¹, VASP's lay within 9 cm⁻¹ of it."}, "notes": ["The force constants are from frozen waves at 6 distinct wavevectors, on a superlattice that is at least 18 Å across.", "The LO–TO splitting is from Born charges and ε∞ found by perturbation theory in our DFT code with PBEsol+U, on the crystal as relaxed in PBEsol+U, with a U of 4.38 eV on Mo, so the longitudinal modes and the highest frequency are less sure than the rest.", "The zone's boundary is listed only where a wave doubles the cell.", "The dispersion's lines are in the reciprocal axes of the conventional cell, and run from Γ up to the wave that doubles the primitive cell. A point with * is interpolated, which is least sure for the lowest branches, and can make a real mode imaginary. At ζ = 0 the longitudinal modes have their shift for that direction.", "A negative frequency is an imaginary one.", "The remaining notes are on the crystal's structure and ground state.", "A real form can lie above another if it is made at high pressure or temperature. DFT can also misrank two forms, as r²SCAN puts rutile above anatase, and hcp Co above bcc.", "The gap in r²SCAN+U may be too narrow, but a U on Mo or W can also open a gap in a crystal that is really a metal.", "r²SCAN+U can choose the wrong magnetic order, or give one to a crystal that really has none."], "caution": "Some of these results are doubtful; see the notes after them.", "values": {"has_imaginary_modes": true, "most_imaginary_frequency_cm-1": -105, "most_imaginary_at": "Γ", "highest_frequency_cm-1": 557, "optical_frequencies_at_gamma_cm-1": [-105, -105, -105, -52, -52, -52, -48, -48, -48, 124, 124, 124, 168, 168, 168, 170, 170, 170, 245, 245, 245, 478, 478, 493, 493, 493, 556], "frequencies_at_zone_boundary_cm-1": {"X": [-104, -80, -80, -56, -56, -20, 23, 23, 59, 59, 71, 105, 115, 115, 133, 143, 143, 160, 160, 164, 169, 253, 253, 266, 478, 496, 496, 504, 511, 552], "L": [-94, -92, -92, -42, -42, -33, -33, 43, 56, 62, 62, 103, 116, 141, 141, 144, 144, 157, 192, 192, 209, 216, 216, 231, 483, 483, 491, 491, 556, 557]}, "dispersion_cm-1": {"(ζ, 0, 0)": {"ζ = 0": [-105, -105, -105, -52, -52, -52, -48, -48, 0, 0, 0, 99, 124, 124, 124, 168, 168, 168, 170, 170, 188, 245, 245, 245, 478, 478, 493, 493, 556, 556], "ζ = 1/2": [-104, -93, -93, -52, -52, -39, -38, -38, 38, 38, 77, 112, 121, 121, 128, 157, 157, 166, 166, 168, 192, 230, 249, 249, 478, 484, 495, 495, 544, 556], "ζ = 1": [-104, -80, -80, -56, -56, -20, 23, 23, 59, 59, 71, 105, 115, 115, 133, 143, 143, 160, 160, 164, 169, 253, 253, 266, 478, 496, 496, 504, 511, 552]}, "(ζ, ζ, 0)": {"ζ = 0": [-105, -105, -105, -52, -52, -52, -48, -48, 0, 0, 0, 99, 124, 124, 124, 168, 168, 168, 170, 170, 188, 245, 245, 245, 478, 478, 493, 493, 556, 556], "ζ = 1/2": [-93, -92, -92, -44, -43, -37, -13, -11, 48, 60, 68, 100, 118, 127, 139, 149, 153, 155, 167, 190, 201, 216, 229, 255, 482, 483, 491, 497, 547, 556], "ζ = 1": [-104, -80, -80, -56, -56, -20, 23, 23, 59, 59, 71, 105, 115, 115, 133, 143, 143, 160, 160, 164, 169, 253, 253, 266, 478, 496, 496, 504, 511, 552]}, "(ζ, ζ, ζ)": {"ζ = 0": [-105, -105, -105, -52, -52, -52, -48, -48, 0, 0, 0, 99, 124, 124, 124, 168, 168, 168, 170, 170, 188, 245, 245, 245, 478, 478, 493, 493, 556, 556], "ζ = 1/4*": [-100, -98, -98, -48, -48, -41, -41, -36, 48, 48, 58, 96, 120, 127, 127, 162, 162, 163, 177, 177, 197, 234, 234, 240, 479, 479, 493, 493, 555, 557], "ζ = 1/2": [-94, -92, -92, -42, -42, -33, -33, 43, 56, 62, 62, 103, 116, 141, 141, 144, 144, 157, 192, 192, 209, 216, 216, 231, 483, 483, 491, 491, 556, 557]}}, "density_of_states": {"bin_width_cm-1": 40, "percent_of_modes": [3, 9, 6, 15, 12, 5, 6, 0, 0, 0, 0, 2, 12, 7], "percent_imaginary": 23.9}, "mean_frequency_cm-1": null, "zero_point_energy_meV_per_atom": null, "vibrational_entropy_J_per_K_mol_atoms": null, "isochoric_heat_capacity_J_per_K_mol_atoms": null}, "structure": {"cell": {"a": 9.019}, "sites": [["K", "4a", 0, 0, 0], ["K", "8c", 0.25, 0.25, 0.25], ["Mo", "4b", 0.5, 0.5, 0.5], ["F", "24e", 0.2724, 0, 0]], "relaxed_in": "r²SCAN+U (U = 2.7 eV on Mo)", "starting_structure": "a calculated one from the Materials Project"}, "ground_state": {"method": "r²SCAN+U", "program": "our DFT code", "energy_above_hull_meV_per_atom": 55, "magnetic_order": "ferromagnetic", "kind_of_order_is_decided_in_this_method": false}, "notes_on_the_results": {"notes": ["There are imaginary modes at 6 of the 6 wavevectors that were calculated. The lowest calculated mode is 105i cm⁻¹ at Γ. It has 100% of its kinetic energy on F. F moves furthest. So the crystal would distort at 0 K, unless zero-point motion prevents it. Heat can make such a structure stable, which harmonic phonons can't show.", "The optical frequencies at Γ are without the shift of the longitudinal modes, which takes none above the highest.", "The sums over the modes don't count as values, since they need every mode to be real. With every imaginary mode, which is 23.9% of all, taken as a real one of the same size, the sums over the zone give a mean frequency of 196 cm⁻¹, a zero-point energy of 36.4 meV per atom, and at 298 K an entropy of 37.4 and a heat capacity of 22.4 J/(K·mol of atoms). The lowest gap in the spectrum runs from 209 to 215 cm⁻¹.", "The forces are those of its calculated ferromagnetic order at 0 K.", "The remaining notes are on the crystal's structure and ground state.", "The crystal lies 55 meV per atom above another structure of this formula, one from our own calculations in space group P2_1/c.", "The magnetic order is undecided, since the lowest states are too close to rank with confidence.", "The gap depends on the order: in r²SCAN+U and on the same k-points, another state, with opposed spins and no net moment, has a gap that is 0.08 eV wider."]}, "run_times": {"this_property": ["Our DFT code, r²SCAN+U single point, 5 runs (10 atoms, 4×4×4 k-mesh, spin-polarised): 10 to 31 s each on 4 vCPUs (AMD EPYC), summing to 1.9 min.", "Our DFT code, r²SCAN+U single point, 20 runs (spin-polarised): from 15 s (20 atoms, 32 k-points) to 40 s (40 atoms, 16 k-points) on 16 vCPUs (AMD EPYC), summing to 8.9 min.", "Our DFT code, PBEsol+U single point, 2 runs (10 atoms, spin-polarised): 8 s (4×4×4 k-mesh) and 9 s (6×6×6 k-mesh) on 4 vCPUs (AMD EPYC).", "Our DFT code, PBEsol+U relaxation (10 atoms, 4×4×4 k-mesh, spin-polarised, 4 steps): 9 s on 4 vCPUs (AMD EPYC).", "Our DFT code, PBEsol+U single point with band energies, 2 runs (10 atoms, 6×6×6 k-mesh, spin-polarised): 11 s (bands at 16 k-points) and 15 s (bands at 32 k-points) on 4 vCPUs (AMD EPYC).", "Our DFT code, PBEsol+U DFPT permittivity and Born charges with their ground state (10 atoms, 4×4×4 k-mesh, further k-points of its own for the field's response, spin-polarised): 29 s on 4 vCPUs (AMD EPYC).", "phonopy, phonon spectrum and thermal properties from given force constants (10 atoms): 3 s on 4 vCPUs (Intel Xeon).", "phonopy, phonon density of states from given force constants (10 atoms): 2 s on 4 vCPUs (Intel Xeon).", "phonopy, phonon dispersion from given force constants (10 atoms): 2 s on 4 vCPUs (Intel Xeon).", "Together these used 2.6 vCPU-hours."]}}